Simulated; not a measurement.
{"formula": "Cs3Pb2P7O21", "space_group": "P-1", "property": "orbital make-up of the electronic states", "method": {"name": "r²SCAN, with Löwdin's projections of the states", "program": "our DFT code", "known_error": "In our tests on 61 crystals, our DFT code and VASP agreed within 0.05 eV on a centre and 1 point on a share nine times in ten, but another choice of orbitals often changes a share by 10 to 60% of itself, and typically moves a centre by 0.1 eV, or by 0.3 for an early metal's d and 0.7 for a metal's p."}, "notes": ["Our DFT code projects the states on free atoms' orbitals, made orthogonal by Löwdin's method, and our own script averages over energy, so counts and shares are approximate.", "A shell's centre is the mean energy of the middle 80% of its filled states, over all its element's atoms, and its marks are the means around their 10% and 90% points. Its count includes its share of the bonds, so a formally empty shell has one too.", "Energies are from the valence-band top, and states are counted down to −12 eV, or −17 for Cs 5p and Pb 6s. A shell may have gaps between its marks, so its centre is a mean and needn't be a level. Weight in a distant band can pull a mark far out, and the centre too.", "The shares of the highest filled and the lowest empty state are means over any states that are degenerate with them. Those within 0.3 eV can differ, since a flatter band nearby can outweigh that state.", "The rest of the states lies in shells that aren't named, such as most elements' outer s, or in no orbital, as between the atoms. Most metals' empty p shells aren't projected on, so their neighbours' counts and shares take in part of that weight.", "The empty d shell of Cs isn't projected on, so the other atoms' shares take in part of that weight.", "These states are calculated without spin–orbit coupling, which would split Cs 5p and Pb 6p.", "The remaining notes are on the crystal's structure and ground state.", "The gap in r²SCAN is typically 20 to 30% too narrow, by our tests.", "With spin–orbit coupling a gap in r²SCAN is usually too narrow, so it needn't be nearer the real one than the gap without."], "caution": "Some of these results are doubtful; see the notes after them.", "structure": {"cell": {"a": 6.805, "b": 7.916, "c": 22.226, "alpha": 86.49, "beta": 83.11, "gamma": 65.88}, "sites": [["Cs", "2i", 0.128, 0.3144, 0.2355], ["Cs", "2i", 0.2475, 0.7902, 0.8881], ["Cs", "2i", 0.3011, 0.8021, 0.4211], ["Pb", "2i", 0.3937, 0.8302, 0.1146], ["Pb", "2i", 0.4145, 0.8109, 0.6244], ["P", "2i", 0.0135, 0.338, 0.9342], ["P", "2i", 0.0396, 0.5955, 0.5887], ["P", "2i", 0.0453, 0.8786, 0.2659], ["P", "2i", 0.195, 0.2549, 0.5177], ["P", "2i", 0.2745, 0.2723, 0.038], ["P", "2i", 0.3628, 0.1517, 0.7462], ["P", "2i", 0.4663, 0.5593, 0.2493], ["O", "2i", -0.0011, 0.2986, 0.4762], ["O", "2i", 0.0466, -0.0008, 0.6806], ["O", "2i", 0.0452, 0.8057, 0.0888], ["O", "2i", 0.0666, 0.3892, 0.5742], ["O", "2i", 0.0862, 0.269, 0.0016], ["O", "2i", 0.1061, 0.9574, 0.2077], ["O", "2i", 0.1049, 0.2255, 0.7461], ["O", "2i", 0.1599, 0.3226, 0.3687], ["O", "2i", 0.1747, 0.3989, 0.8995], ["O", "2i", 0.2122, 0.4885, 0.0484], ["O", "2i", 0.2485, 0.0628, 0.5411], ["O", "2i", 0.2497, 0.5879, 0.6045], ["O", "2i", 0.2492, 0.183, 0.0981], ["O", "2i", 0.2501, 0.7002, 0.2871], ["O", "2i", 0.3618, 0.3131, 0.4855], ["O", "2i", 0.3622, 0.3569, 0.7416], ["O", "2i", 0.43, 0.564, 0.1841], ["O", "2i", 0.4313, 0.0624, 0.8055], ["O", "2i", 0.461, 0.6252, 0.7204], ["O", "2i", 0.4764, 0.0496, 0.6895], ["O", "2i", 0.4901, 0.2018, 0.0021]], "relaxed_in": "r²SCAN", "starting_structure": "a measured one from the Crystallography Open Database"}, "values": {"filled_shells": {"Cs 5p": {"electrons_per_atom": 6.0, "centre_eV": -6.04, "lower_mark_eV": -6.4, "upper_mark_eV": -4.9}, "Pb 6s": {"electrons_per_atom": 1.9, "centre_eV": -4.49, "lower_mark_eV": -7.3, "upper_mark_eV": -0.2}, "Pb 6p": {"electrons_per_atom": 0.8, "centre_eV": -3.99, "lower_mark_eV": -6.2, "upper_mark_eV": -1.4}, "P 3p": {"electrons_per_atom": 1.2, "centre_eV": -5.83, "lower_mark_eV": -10.3, "upper_mark_eV": -2.1}, "O 2p": {"electrons_per_atom": 5.0, "centre_eV": -3.1, "lower_mark_eV": -7.4, "upper_mark_eV": -0.9}}, "shares_within_0.3_eV_of_the_valence_band_top_percent": {"O 2p": 75, "Pb 6s": 20, "P 3p": 1, "the rest": 4}, "shares_within_0.3_eV_of_the_conduction_band_bottom_percent": {"Pb 6p": 60, "O 2p": 6, "P 3p": 3, "the rest": 31}, "shares_of_the_highest_filled_state_percent": {"O 2p": 75, "Pb 6s": 20, "P 3p": 1, "the rest": 4}, "shares_of_the_lowest_empty_state_percent": {"Pb 6p": 61, "O 2p": 5, "P 3p": 3, "the rest": 30}}, "ground_state": {"method": "r²SCAN", "program": "our DFT code", "energy_above_hull_meV_per_atom": 0, "magnetic_order": "none"}, "notes_on_the_results": {"notes": ["What a shell has below the lowest energy that is counted, as in the 2s bands of N, O and F, is left out, so its count can be short. That limit may run through a band here, so the marks and centres of P 3p may depend on it.", "The highest energy at which Cs 5p holds most of the states is −5.95 eV, with no empty range between that and the next filled states.", "The remaining notes are on the crystal's structure and ground state.", "The ground state's band edges weren't searched for again with spin–orbit coupling, so its gap with that may be too wide."]}, "run_times": {"this_property": ["Our DFT code, r²SCAN single point with density of states (66 atoms, 48 k-points, 216-point k-mesh for the density of states): 12 min on 16 vCPUs (AMD EPYC)."]}}